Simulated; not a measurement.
{"formula": "Ba2Ag2Au", "space_group": "Amm2", "property": "optical response and colour of a metal", "method": {"name": "r²SCAN", "program": "dft", "known_error": "In our tests on 21 metals, its reflectance near 633 nm missed the measured one by 4 percentage points in the median, but by 19 to 28 in copper, TiN and AuAl₂, and in an earlier test by 38 in VN."}, "notes": ["The spectrum is that of independent particles, without local fields or spin–orbit coupling. The free electrons' damping isn't calculated, but taken as 0.1 eV. The transitions between bands are smeared by 0.1 eV, and their lifetimes, which would smooth peaks and dips, are left out.", "A reflectance is a flat surface's at normal incidence, and the colour is that of its mirror reflection in daylight. They and ε are means over polarisations. The film is free-standing and has that mean ε, and the sunlight is AM1.5G. The sphere is far smaller than the wavelength, and a value for a range is a mean over photon energy.", "r²SCAN puts the filled d bands of Ag and Au too high, so any transitions from them begin too low, in a true metal by some tenths of an eV.", "The lowest plasmon is taken as the first energy at which ε₁ rises through zero with an ε₂ under 2, or under 5 if that zero is sharp. The strongest peak of energy loss can lie far higher."], "structure": {"cell": {"a": 4.361, "b": 4.681, "c": 15.233}, "sites": [["Ba", "2a", 0, 0, 0], ["Ba", "2a", 0, 0, 0.2558], ["Ag", "2b", 0.5, 0, 0.4366], ["Ag", "2b", 0.5, 0, 0.6285], ["Au", "2b", 0.5, 0, 0.8226]], "relaxed_in": "r²SCAN", "starting_structure": "a calculated one from the Alexandria database"}, "values": {"unscreened_plasma_energy_of_free_electrons_eV": 3.23, "least_unscreened_plasma_energy_over_polarisations_eV": 3.01, "polarisation_of_plasmon_and_onset": "along c", "lowest_plasmon_eV": 7.69, "interband_onset_eV": null, "reflectance_percent": {"450 nm": 44, "550 nm": 53, "633 nm": 59, "650 nm": 59}, "permittivity_at_633_nm": {"ε1": -7.3, "ε2": 10}, "interband_ε2": {"0.5 eV": 39, "0.75 eV": 28, "1 eV": 36, "1.25 eV": 23, "1.5 eV": 16, "2 eV": 9.1, "3 eV": 5.2, "5 eV": 4.9}, "plasmonic_quality_−ε1/ε2_at_633_nm": 0.73, "colour_CIELAB": {"L*": 78, "a*": 4, "b*": 10, "C*": 10}, "sunlight_absorbed_by_an_opaque_piece_percent": 43, "daylight_through_a_10_nm_film_percent": 50, "width_of_hyperbolic_range_eV": 0.0, "absorption_of_a_small_sphere_in_water_um2_per_um3": {"400 to 700 nm": 36, "700 to 1350 nm": 7.6}, "mean_interband_ε2_from_800_to_2500_nm": 28}, "ground_state": {"method": "r²SCAN", "program": "dft", "energy_above_hull_meV_per_atom": 56, "magnetic_order": "none"}, "notes_on_the_results": {"notes": ["The free electrons' plasma energy is 3.23 eV (3.0 along a, 3.1 along b and 3.6 along c). The plasmon is given for light polarised along c, where the crystal conducts best. That polarisation's ε₁ first rises through zero at 0.76 eV, but with an ε₂ of 43 that is too damped to count as a plasmon. The lowest zero that is sharp, or has little loss, is the plasmon at 7.69 eV. By axis, the lowest plasmons are: none under 8 eV (a zero at 2.27 eV is too damped) along a, 7.81 eV (a zero at 0.72 eV is too damped) along b and 7.69 eV (a zero at 0.76 eV is too damped) along c.", "Up to 8 eV, the mean ε₂ of the transitions between bands has a local peak of 4.9 at 5.0 eV. For light polarised along c, the ε₂ of the transitions between bands is already over 1 at 0.3 eV, the lowest energy that is looked at, so no onset is given. A clear window, in which it stays under 1 just above the plasmon, is looked for only where the plasmon lies under 5 eV.", "At 633 nm, by axis, ε is −2.5 + 6.0i along a, −6.5 + 14i along b and −13 + 10i along c. Depending on the polarisation, it reflects 45% along a, 59% along b and 73% along c, a contrast of 28 points.", "Between 0.5 and 5 eV, a small sphere of it in water absorbs with its most prominent peak at 3.15 eV, where its cross-section for each volume is 70 μm² per μm³ and ε is −2.6 + 2.9i for the polarisation that absorbs most. The sphere's plasmon needs ε₁ near −3.5 and a small ε₂.", "From 3.16 eV to 4.05 eV, ε₁ is negative for one polarisation and positive for another, and that is the widest of several such stretches. But to count as hyperbolic it has to be larger in size than ε₂ in both, and no such range is 0.05 eV wide. Within that stretch it comes nearest at 3.56 eV, where ε is 1.2 + 4.2i along a, −0.86 + 5.6i along b and −0.80 + 2.8i along c.", "The remaining notes are on the crystal's structure and ground state.", "Another structure of this formula, one from Alexandria in space group C2/m, lies 25 meV per atom below the crystal."]}, "run_times": {"this_property": ["r²SCAN single point with independent-particle optics (5 atoms, 378 k-points, 189-point k-mesh for the optics, 92 bands, k·p interpolation between the k-points): 94 s on 4 vCPUs (Intel Xeon)."]}}